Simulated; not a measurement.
{"film": "amorphous In–Si–Zn oxide (In:Si:Zn = 3:1:2)", "defect": "one H in an oxygen vacancy", "series": "Single H atoms in oxygen vacancies in amorphous In–Si–Zn oxide (In:Si:Zn = 3:1:2), from site to site", "method": "Plane-wave PAW DFT in our DFT code, at the one k-point (¼, ¼, ¼) and at the film's own fixed lattice. r²SCAN found the structures, with the middle of a smooth cutoff at 330 eV in the searches and then at 540 eV. HSE06, DD-PBE0 and HISS are single points at those structures, at 510 eV. DD-PBE0 has 1/ε∞ = 0.282 of exact exchange, by the film's calculated ε∞, and HISS is a double range-separated hybrid. An even number of electrons was relaxed without spin, and then tested for a lower magnetic state in r²SCAN, but in the hybrids only at saddles with a narrow gap. \"HSE06, relaxed\" is no single point, but has each structure converged again in HSE06. At each charge DFT relaxed starting structures about the site, and for a full shell that stayed there a learned potential proposed more. The lowest form at the site was taken, which needn't be the lowest in the cell. Where hops were searched, it then settled, step by step, into any lower minimum that it reaches with its electrons kept, either over less than 0.2 eV or, if that minimum is no hop away, by a way no higher than its lowest hop. Values are for the settled form unless they say otherwise. Only forms with the H on metal were searched, and a hydroxyl beside trapped electrons may lie lower, as one did by 1.1 eV in r²SCAN in a cell of amorphous SnO₂. Further electrons count as the defect's if a metal within 4.2 Å of the H has a good share of them, so their trap may be a new bond beside it. Some starts at −1 moved metals, an O or the H by 1 to 3 Å to make room for one, and how fast such a form arises is unknown. The learned potential followed up only the first round of those starts, and only where that gave a new or lower form. A formation energy has the Fermi level at the conduction edge, counts O from ½O₂ and H from ½H₂ at rest, and has Kumagai and Oba's correction for a charge's images. A level (q/q′) is the Fermi level at which those charges tie. Levels are counted from the same method's conduction edge in the perfect cell, with its atoms at rest, so a negative one is in the gap and a positive one in the band. That edge is at Γ, from a 2×2×2 mesh. Electrons that spread over more than a quarter of the atoms are the band's, and give no value. Atoms' shares and charges, lengths and harmonic wavenumbers are r²SCAN's. A free energy adds the ideal gas and three modes for each atom that comes or goes, and no other change in the film's vibrations or edges. To see whether the glass itself had relaxed, each full shell's form was undone, with any missing O put back in the best of up to 25 holes. A form one hop away wasn't, and may include such a gain. It's the end of one of the lowest few hops, and others may end lower. A metal counts as bonded to O and to H within 2.65 and 2.45 Å for In, 2.15 and 1.95 Å for Si and 2.5 and 2.25 Å for Zn. A bond to O is broken or made if it passes that by 0.15 Å on both sides. Coordinates are in Å from the O, the vacant site, the H or the middle of two H.", "film's_making": "The film is modelled by 6 cubic and periodic cells of 145 atoms, with no surface and no hydrogen of their own. They're fully oxidised (In at +3, Si at +4, Zn at +2), so no cation dopes them, and they have no carriers. A learned potential cooled each from a melt, at 30 K/ps from 1,900 to 700 K, at no pressure. Its cations began mixed at random, and cells so small can't show whether they would separate. r²SCAN relaxed the cells to zero pressure, though a cube keeps a shear stress, mostly of 1 to 2 GPa, and aged them: it put a vacancy (neutral, and +2) or a proton at each O, or a hydride beside each metal atom, relaxed, undid that and relaxed again, and kept forms that were over 0.04 eV lower with no O–O or metal–metal bond. A wider search can still find lower ones. A sputtered or ALD film isn't made so, and its structure may differ.", "known_errors": "A random sample of defects was repeated, across some tens of amorphous oxides of In or Sn with various other cations. At the same structures, 34 r²SCAN levels differed in VASP by 0.03 eV, and 70 formation energies by 0.05 (root mean squares; 2 and 4% of the gap). From each method's conduction edge, 136 levels lay on average 0.53 eV higher in r²SCAN than in the RPA with G₀W₀'s edge, and 0.38 higher in HSE06 (20 and 14% of G₀W₀'s gap). DD-PBE0's and HISS's differed from the RPA's by 2 and 4% of it (root mean squares), though their gaps are 19 and 23% wider. None of those was a one-electron level, or that of a hydroxyl's own search. The following tests are of the same methods in amorphous In–Ga–Zn oxides, and not in this film. At 34 sites r²SCAN's search was repeated with twice the effort and another seed. Of their 60 forms, 49 kept their energy within 0.05 eV. Seven came out lower, by up to 0.4 eV (about 30% of r²SCAN's gap), and four higher, by up to 0.75. Forms in five compositions were relaxed again in cells eight times as large, in r²SCAN at the lower cutoff and with no new search. Some bare vacancies then gave their electrons to the band, and fell by 0.4 to 1.5 eV (30% of r²SCAN's gap or more), so the small cell can hold forms that a film wouldn't. They were all three neutral ones whose filled level lay within 0.3 eV of the conduction edge, three of 13 from there to 0.7, and seven of nine at +1 within 0.6, but none of 13 deeper forms. With electrons kept at the defect, 39 levels moved by 0.05 eV (root mean square; 4% of that gap), and 81 formation energies by 0.06, but 20 others, in which more than five atoms move over 0.5 Å, by 0.18 (15%). Those tests were made before starts that rearrange the film were added at −1. With about twice the starts, that form's energy then stayed within 0.05 eV at 11 of 16 sites, fell at two, by up to 0.7 eV (about half of r²SCAN's gap), and rose at three, by up to 0.5. In cells eight times as large, 20 forms with two electrons trapped beside one H were relaxed again too. Five of the nine whose filled level lay over r²SCAN's conduction edge or within 0.3 eV of it gave them to the band, but none of 11 deeper ones. With their electrons kept, their levels moved by 0.05 eV (root mean square; 3% of r²SCAN's gap).", "lab_check": "Nothing that this method gives for defects in this film has been checked against measurements. Against six measured amorphous oxides with Sn or Mg, HSE06's gaps were on average 31% too narrow, and HISS's and DD-PBE0's 12 and 15% off (root mean squares). What follows is of the same method in oxides of In, Ga and Zn alone. We found no measured thermodynamic level or formation energy of this defect in an amorphous film, so those and their trends with composition are unchecked. In crystalline ZnO, r²SCAN makes H on an O site a shallow donor, as is observed. Five of hydrogen's harmonic wavenumbers in crystalline ZnO and In₂O₃ were 5.3% from measured ones in r²SCAN (root mean square, with the stretches' anharmonicity taken out), which just misses our bar of 5%. This defect's two were 8% low and 5% high. HSE06's gap of amorphous InGaZnO₄ is 21% under measured ones, and DD-PBE0's and HISS's are 8 to 9% over.", "cell": {"atoms": "In30 Si10 Zn20 O85", "side_Å": 12.24, "film's_density_g/cm³": 5.81}, "site": "cell 3, site 112 (In2Si), an O that was chosen at random, apart from its cell's others", "that_O_in_the_perfect_film": {"its_metals_(and_how_many_O_each_has)": "Si at 1.61 Å (4 O), In at 2.09 Å (6 O), In at 2.16 Å (6 O)", "Bader_charge_e": -1.5, "electron's_potential_energy_over_the_mean_at_O_eV": -0.3, "atoms_within_3.5_Å_xyz": "O 0.00 0.00 0.00; Si 1.35 0.77 -0.44; In -0.31 -2.06 0.14; In -1.81 0.91 -0.75; O 1.01 2.32 -0.08; O -2.35 -1.18 -0.08; O 1.63 0.61 -1.99; O 2.69 0.26 0.40; O -1.74 1.86 1.32; O 1.31 -2.01 1.65; O 1.23 0.78 2.61; O 0.35 -2.30 -1.89; O -1.34 0.25 -2.81; In 0.39 2.74 1.91; Si 2.74 0.44 2.05"}, "cell's_gap_eV": {"r²SCAN": 1.43, "HSE06": 2.52, "DD-PBE0": 3.53, "HISS": 3.43, "HSE06, relaxed": 2.62}, "calculated_static_permittivity_in_the_correction": 13.3, "charges": [{"charge": "+1", "starting_structures": "28", "hydrogen_is": "H on metal", "hydrogen": [{"nearest_O_Å": 2.48, "its_metals": "In at 1.73 Å (5 O)", "Bader_charge_e": -0.37}], "from_the_chosen_site_Å": 1.23, "film's_change": {"furthest_move": "In by 1.59 Å", "move_over_0.5_Å": "5 In, 22 O, 2 Zn and 2 Si", "bonds_broken": "14 In–O and 5 Zn–O", "bonds_made": "12 In–O, 1 Si–O and 4 Zn–O"}, "atoms_within_3.5_Å_xyz": "H 0.00 0.00 0.00; In -1.12 -1.18 -0.61; O 2.10 1.32 -0.02; O -0.29 2.59 -0.29; Si 1.12 2.26 -1.00; O -1.57 -1.77 1.45; O 0.28 -1.32 -2.52; O 0.67 1.67 2.28; O -2.90 0.14 -0.28; In -0.42 -0.41 3.00; O 1.16 -1.47 2.43; Si 2.15 1.51 1.64; O 1.02 1.65 -2.46; Zn 0.82 -2.84 1.11; In -2.23 2.05 -0.98; O -0.01 -3.17 -0.72", "H's_wavenumbers_cm⁻¹": [1807, 600, 468], "formation_energy_eV": {"r²SCAN": 2.39, "HSE06": 2.52, "DD-PBE0": 3.01, "HISS": 3.21, "HSE06, relaxed": 2.56}, "of_which_the_images'_correction_in_r²SCAN_eV": 0.06, "a_lower_form_one_hop_away": {"hop": "from H on metal to a hydroxyl", "barrier_in_r²SCAN_eV": 1.12, "formation_energy_eV": {"r²SCAN": 1.63, "HSE06": 1.44, "DD-PBE0": 1.91, "HISS": 2.03, "HSE06, relaxed": 1.49}}, "to_add_for_a_free_energy_eV": {"note": "Those two gases can't be in equilibrium together. In H₂, water sets a far lower potential for O, which wasn't calculated."}}, {"charge": "0", "starting_structures": "6, of which 5 gave electrons to the conduction band", "hydrogen_is": "H on metal", "hydrogen": [{"nearest_O_Å": 2.417, "its_metals": "In at 1.90 Å (4 O)", "Bader_charge_e": -0.34}], "trapped_electrons": {"of_the_highest_filled_level": "Si with 3 O has 27% (and gains 0.82 e), In with 4 O has 9% (and gains 0.32 e)", "closest_of_those_metals": "Si–In at 2.75 Å, against 3.33 in the perfect film"}, "from_the_chosen_site_Å": 1.25, "film's_change": {"furthest_move": "O by 0.68 Å", "move_over_0.5_Å": "1 O", "bonds_broken": "1 Zn–O"}, "trapped_electrons'_Kohn–Sham_level_eV": {"r²SCAN": -0.2, "HSE06": -0.83, "DD-PBE0": -1.78, "HISS": -1.56, "HSE06, relaxed": -0.86}, "formation_energy_eV": {"r²SCAN": 6.48, "HSE06": 6.35, "DD-PBE0": 6.41, "HISS": 6.75, "HSE06, relaxed": 6.36}}, {"charge": "−1", "starting_structures": "62, of which 37 gave electrons to the conduction band, 1 went to another place or bonding and 4 trapped their charge elsewhere in the film", "hydrogen_is": "H on metal", "hydrogen": [{"nearest_O_Å": 2.194, "its_metals": "In at 1.81 Å (3 O), In at 1.98 Å (6 O)", "Bader_charge_e": -0.44}], "trapped_electrons": {"of_the_highest_filled_level": "In with 3 O has 24% (and gains 0.86 e), In with 3 O has 7% (and gains 0.40 e)", "closest_of_those_metals": "In–In at 2.85 Å, against 3.28 in the perfect film"}, "from_the_chosen_site_Å": 0.18, "film's_change": {"furthest_move": "O by 3.46 Å", "move_over_0.5_Å": "9 O, 1 In, 1 Si and 4 Zn", "bonds_broken": "6 In–O and 5 Zn–O", "bonds_made": "1 In–O, 1 Si–O and 6 Zn–O"}, "atoms_within_3.5_Å_xyz": "H 0.00 0.00 0.00; In -0.25 -1.79 -0.01; In -1.44 1.08 -0.82; O 0.72 2.07 0.07; O -2.18 -1.03 -0.61; Si 2.09 1.44 -0.47; O 1.07 -2.11 1.58; O 1.95 0.82 -1.93; O 2.88 0.34 0.48; O -1.80 1.95 1.41; O 0.62 -2.26 -1.90; O -0.95 0.37 -2.88; O 1.52 0.89 2.68; In 0.43 2.75 2.00", "H's_wavenumbers_cm⁻¹": [1643, 1009, 473], "trapped_electrons'_Kohn–Sham_level_eV": {"r²SCAN": -0.29, "HSE06": -0.86, "DD-PBE0": -1.75, "HISS": -1.38}, "formation_energy_eV": {"r²SCAN": 5.98, "HSE06": 5.63, "DD-PBE0": 5.26, "HISS": 5.68}, "of_which_the_images'_correction_in_r²SCAN_eV": 0.12, "to_add_for_a_free_energy_eV": {"note": "Those two gases can't be in equilibrium together. In H₂, water sets a far lower potential for O, which wasn't calculated."}}], "level_(+1/−1)_from_the_conduction_edge_eV": {"r²SCAN": 1.79, "HSE06": 1.55, "DD-PBE0": 1.13, "HISS": 1.24}, "that_level_with_the_lower_forms_one_hop_away_eV": {"r²SCAN": 2.18, "HSE06": 2.1, "DD-PBE0": 1.68, "HISS": 1.82}, "stable_charge_at_the_conduction_edge,_before_any_hop": {"r²SCAN": "+1", "HSE06": "+1", "DD-PBE0": "+1", "HISS": "+1"}, "those_methods_agree_on_it": true, "notes": ["At charge 0, in r²SCAN, the highest filled level lies over the conduction edge or within 0.6 eV of it, so in a larger cell the band may take its electrons.", "At charge −1, in r²SCAN, the highest filled level lies over the conduction edge or within 0.3 eV of it, so in a larger cell the band may take its electrons.", "At charge −1, relaxing in HSE06 led to another structure, with a move of 0.6 Å, so that has no value.", "At charge −1, a start whose charge was trapped further off, and so doesn't count as this defect's, lay 1.1 eV lower in the search.", "At charge −1, the film doesn't go back once the defect is undone, but in r²SCAN stays 1.95 eV over where it began."], "note_on_the_runs": "A run of rough relaxations has up to four, with the time of all and the steps of the longest.", "run_times": ["rough r²SCAN relaxations of a search, in our DFT code, 53 runs (145 atoms): 83 to 2,688 s each on 4 vCPUs (AMD EPYC, Intel Xeon).", "relaxations with a learned potential, and not DFT, 2 runs (145 atoms): 7 to 17 s each on one shared H100.", "r²SCAN relaxation and single point, in our DFT code, 6 runs (145 atoms): 156 to 408 s each on 8 vCPUs (AMD EPYC, Intel Xeon).", "single points in HSE06, DD-PBE0, HISS, with the search for lower states, in our DFT code, 4 runs (145 atoms): 37 to 100 s each on one H100.", "HSE06 relaxation and single point, in our DFT code, 4 runs (145 atoms): 20 to 50 s each on one H100.", "r²SCAN force constants by finite differences, in our DFT code, 3 runs (145 atoms): 151 to 332 s each on 8 vCPUs (AMD EPYC, Intel Xeon).", "the molecule O₂ in each method, in our DFT code (2 atoms): 42 s on one H200.", "the molecule H₂ in each method, in our DFT code (2 atoms): 59 s on one H200.", "single points in r²SCAN, HSE06, DD-PBE0, HISS, with the search for lower states, in our DFT code (145 atoms): 94 s on one H100.", "single points in HSE06, with the search for lower states, in our DFT code (145 atoms): 30 s on one H100."]}